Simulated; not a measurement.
{"property": "the formation energy of a kink in a step, from a kinked vicinal face", "crystal": "fcc Co", "terrace": "(111)", "step": "the A step (close-packed, with a square microfacet)", "kinked_faces": "(9 7 13)", "series": ["Kinks in the A step (close-packed, with a square microfacet) on fcc Co(111), by the kinks' spacing", "Kinks every 2.5 periods in the A step (close-packed, with a square microfacet) between the (111) terraces of fcc crystals, by the crystal"], "method": "Plane-wave PAW DFT in VASP 6.6.1, in r²SCAN+rVV10, PBEsol, RPBE and LDA, with the dataset Co (made for PBE), a cutoff of 400 eV and 0.3 eV of first-order Methfessel–Paxton smearing, from which the energies are extrapolated to none. In rVV10, b is 11.95. PBEsol relaxed the atoms, keeping their symmetry, until no force passed 0.010 eV/Å, with rough real-space projectors and at least 15 k-points in the whole zone. Each method's energy is a single point on that structure, stretched to the method's own bulk lattice, on at least 76 k-points in PBEsol and as dense a mesh in the others. Each slab's energy includes a small correction for the truncation of its Ewald sum. The runs began ferromagnetic, with collinear spins. There is no spin–orbit, zero-point or thermal term. No reconstruction was tried, though some real faces and edges have one.", "definitions": "At a kink a step moves sideways by one row of atoms. Its energy is that of a vicinal face with regularly kinked steps, less that of its terraces, from flat slabs, and less that of the same length of straight step, from a vicinal face with nearly the same terraces' width and thickness. It includes the kinks' interaction at this spacing. The distance between thermal kinks is an estimate for independent single kinks with no vibrational entropy: a × (1 + exp(ε/kT)/2), where a is the spacing of the edge's atoms and ε is the kink's energy. Each slab was cut from the bulk crystal with a centre of inversion, so that its two faces are alike, and no atom is held. Lengths are in Å, and atoms are listed from the outermost in. Neighbours are those within 2.94 Å as cut. An atom's move and the mean change in its distances to them are from the slab as cut. Its d centre is the mean energy of its filled d states, relative to the Fermi level. Its moment is that within its PAW sphere.", "kink_energy_meV": {"r²SCAN+rVV10": 205, "PBEsol": 182, "RPBE": 148, "LDA": 184}, "changes_in_PBEsol's_kink_energy_in_numerical_checks": {"slabs about 9.5 Å thick in place of 12.5": "+11 meV (6%)", "a k-mesh about 1.25 times as coarse each way": "-7 meV (4%)"}, "mean_distance_between_thermal_kinks_nm": {"25 °C": {"r²SCAN+rVV10": 360.0, "PBEsol": 150.0, "RPBE": 40.0, "LDA": 160.0}, "200 °C": {"r²SCAN+rVV10": 19.0, "PBEsol": 11.0, "RPBE": 4.9, "LDA": 11.0}, "400 °C": {"r²SCAN+rVV10": 4.4, "PBEsol": 3.1, "RPBE": 1.8, "LDA": 3.2}}, "straight_step's_energy_at_this_thickness_meV_per_period": {"r²SCAN+rVV10": 425, "PBEsol": 525, "RPBE": 422, "LDA": 564}, "in_PBEsol": {"kinked_slabs": [{"kinks'_spacing_ang": 6.1, "terraces'_mean_width_ang": 8.2, "missing_neighbours_per_kink_beyond_the_straight_step's": 1.0, "fall_in_the_kink's_energy_by_relaxation_meV": 31, "face": "(9 7 13)", "atoms": {"Co": 60}, "thickness_in_the_terrace's_layers": 6.2, "cell_ang": [[6.477, 0.0, 0.0], [1.388, 8.0, 0.0], [0.0, 0.0, 23.8]], "upper_face's_atoms_that_lack_neighbours": ["Co at 6.71 6.83 17.67; 6 neighbours; moved by +0.00 -0.06 -0.13; bonds -2.9%; d centre -2.03 eV; 1.88 μB", "Co at 2.54 6.07 17.49; 7 neighbours; moved by +0.00 -0.04 -0.12; bonds -2.1%; d centre -2.04 eV; 1.82 μB", "Co at 4.87 5.34 17.33; 8 neighbours; moved by +0.02 +0.00 -0.08; bonds -1.4%; d centre -2.01 eV; 1.73 μB", "Co at 7.18 4.56 17.13; 9 neighbours; moved by +0.00 +0.00 -0.07; bonds -1.4%; d centre -2.10 eV; 1.69 μB", "Co at 3.00 3.79 16.94; 9 neighbours; moved by -0.01 +0.00 -0.07; bonds -1.1%; d centre -2.08 eV; 1.70 μB", "Co at 5.32 3.02 16.76; 9 neighbours; moved by +0.00 +0.01 -0.04; bonds -0.9%; d centre -2.08 eV; 1.71 μB", "Co at 1.16 2.24 16.56; 9 neighbours; moved by +0.00 +0.01 -0.04; bonds -0.9%; d centre -2.09 eV; 1.71 μB", "Co at 3.47 1.47 16.38; 9 neighbours; moved by +0.00 +0.01 -0.03; bonds -0.8%; d centre -2.10 eV; 1.73 μB", "Co at 5.78 0.70 16.23; 10 neighbours; moved by +0.00 +0.01 +0.02; bonds -0.3%; d centre -2.12 eV; 1.66 μB", "Co at 3.00 7.92 16.06; 10 neighbours; moved by -0.01 +0.01 +0.05; bonds -0.1%; d centre -2.15 eV; 1.70 μB", "Co at 5.29 7.15 15.85; 11 neighbours; moved by -0.03 +0.02 +0.05; bonds -0.3%; d centre -2.28 eV; 1.66 μB"]}], "straight_slab": {"terraces'_width_ang": 7.8, "face": "(335)", "atoms": {"Co": 23}, "thickness_in_the_terrace's_layers": 6.3, "cell_ang": [[2.448, 0.0, 0.0], [1.224, 8.027, 0.0], [0.0, 0.0, 23.6]], "upper_face's_atoms_that_lack_neighbours": ["Co at 1.22 6.51 17.50; 7 neighbours; moved by +0.00 -0.02 -0.11; bonds -1.9%; d centre -2.02 eV; 1.82 μB", "Co at 2.45 4.49 17.02; 9 neighbours; moved by +0.00 +0.01 -0.06; bonds -1.2%; d centre -2.08 eV; 1.69 μB", "Co at 1.22 2.44 16.51; 9 neighbours; moved by +0.00 +0.01 -0.04; bonds -0.8%; d centre -2.09 eV; 1.72 μB", "Co at 2.45 0.38 16.07; 10 neighbours; moved by +0.00 +0.01 +0.04; bonds -0.1%; d centre -2.15 eV; 1.70 μB"]}}, "bulk_lattices_ang": {"r²SCAN+rVV10": {"a": 3.503}, "PBEsol": {"a": 3.462}, "RPBE": {"a": 3.552}, "LDA": {"a": 3.426}}, "bulk_moments_muB": {"r²SCAN+rVV10": 1.88, "PBEsol": 1.62, "RPBE": 1.7, "LDA": 1.53}, "run_times": ["r²SCAN+rVV10 fit of a bulk lattice, in VASP (1 atoms): 258 s on 16 vCPUs (AMD EPYC).", "PBEsol fit of a bulk lattice, in VASP (1 atoms): 46 s on 16 vCPUs (Intel Xeon).", "RPBE fit of a bulk lattice, in VASP (1 atoms): 104 s on 16 vCPUs (AMD EPYC).", "LDA fit of a bulk lattice, in VASP (1 atoms): 99 s on 16 vCPUs (AMD EPYC).", "PBEsol relaxation of a slab, in VASP, 12 runs (4 to 23 atoms): 166 to 1,225 s each on 16 vCPUs (AMD EPYC, Intel Xeon).", "r²SCAN+rVV10 single point of a slab, in VASP, 11 runs (4 to 23 atoms): 410 to 3,981 s each on 16 vCPUs (AMD EPYC, Intel Xeon).", "PBEsol relaxation of a slab, in VASP, 2 runs (46 to 60 atoms): 1,799 to 1,982 s each on 32 vCPUs (AMD EPYC).", "r²SCAN+rVV10 single point of a slab, in VASP (60 atoms): 27,804 s on 32 vCPUs (Intel Xeon).", "PBEsol single point of a slab, in VASP, 13 runs (4 to 23 atoms): 155 to 1,840 s each on 16 vCPUs (AMD EPYC, Intel Xeon).", "PBEsol single point of a slab, in VASP, 3 runs (46 to 60 atoms): 6,836 to 13,666 s each on 32 vCPUs (AMD EPYC).", "RPBE single point of a slab, in VASP, 11 runs (4 to 23 atoms): 95 to 1,954 s each on 16 vCPUs (AMD EPYC, Intel Xeon).", "RPBE single point of a slab, in VASP (60 atoms): 11,505 s on 32 vCPUs (AMD EPYC).", "LDA single point of a slab, in VASP, 11 runs (4 to 23 atoms): 125 to 1,860 s each on 16 vCPUs (AMD EPYC, Intel Xeon).", "LDA single point of a slab, in VASP (60 atoms): 9,445 s on 32 vCPUs (AMD EPYC)."]}